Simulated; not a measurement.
{"formula": "BaSn2P2", "space_group": "P4_2mc", "property": "Mössbauer parameters", "of": {"nucleus": "119Sn"}, "method": {"name": "r²SCAN+rVV10", "program": "dft", "known_error": "In our tests its isomer shifts missed 27 measured ones by 0.12 mm/s on average, and its splittings were typically a quarter off, and too large for tin(II)."}, "notes": ["The parameters are for atoms at rest. Velocities are for the γ ray of 23.87 keV. The splitting has the sign of eQVzz, for the excited level's tabulated quadrupole moment Q of −132 mb (Stone, IAEA, INDC(NDS)-0833, 2021). A site's number counts its element's sites in the structure's order.", "The isomer shift is against CaSnO₃ or SnO₂, from the density at the nucleus by a straight line that is fitted to the measured shifts of 27 sites. How well it ranks similar crystals hasn't been tested.", "Spin–orbit coupling is left out, which can move the gradients at and beside Sn. In our tests it moved some heavy elements' by next to nothing, and Bi's in Bi₂Se₃ by over half.", "Where the asymmetry is near 1, the signs and Vzz's axis say little."], "caution": "The crystal's structure or ground state is in some doubt; see the notes after the results.", "values": {"sites": {"Sn1": {"isomer_shift_mm_per_s": 1.84, "quadrupole_splitting_mm_per_s": 0.58, "Vzz_1e21_V_per_m2": -6.97, "asymmetry": 0.24, "Vzz_axis": "at 79° to its shortest bond (to P)"}, "Sn2": {"isomer_shift_mm_per_s": 1.83, "quadrupole_splitting_mm_per_s": 0.34, "Vzz_1e21_V_per_m2": -3.69, "asymmetry": 0.88, "Vzz_axis": "towards a neighbouring Sn"}}, "mean_isomer_shift_mm_per_s": 1.84}, "structure": {"cell": {"a": 8.089, "c": 9.082}, "sites": [["Ba", "2a", 0, 0, 0], ["Ba", "2c", 0, 0.5, 0.0325], ["Sn", "4e", 0.1719, 0.5, 0.6298], ["Sn", "4e", 0.3236, 0.5, 0.3587], ["P", "8f", 0.2265, 0.2303, 0.759]], "relaxed_in": "r²SCAN+rVV10", "starting_structure": "a guess, made by putting other elements into another crystal's structure, and relaxing or resizing it with learned potentials"}, "ground_state": {"method": "r²SCAN+rVV10", "program": "dft", "energy_above_hull_meV_per_atom": 55, "magnetic_order": "none"}, "notes_on_the_results": {"notes": ["By Löwdin's projections, Sn1's valence shell holds 1.29 s and 2.48 p electrons, of which the p orbital along the axis of Vzz holds 0.91 electrons, and the two across it 0.79 each on average; Sn2's valence shell holds 1.30 s and 2.48 p electrons, of which the p orbital along the axis of Vzz holds 0.89 electrons, and the two across it 0.79 each on average. These counts move charge from anions to cations, so they compare only between sites with like neighbours, and to about 0.03 electron. In our tests an imbalance of under 0.2 electron followed the gradient poorly. In a few test crystals an s electron was worth about +3.6 mm/s of shift, and a p electron −0.4.", "The remaining notes are on the crystal's structure and ground state.", "Another structure of this formula, one from Alexandria in space group R-3m, lies 49 meV per atom below the crystal.", "At its size, the gap in r²SCAN+rVV10 is typically 20 to 40% too narrow, by our tests, and can be under half the real one."]}, "run_times": {"this_property": ["r²SCAN+rVV10 single point with electric field gradients (20 atoms, 64 k-points): 62 s on 4 vCPUs (Intel Xeon).", "r²SCAN+rVV10 single point (20 atoms, 64 k-points): 73 s on 4 vCPUs (Intel Xeon).", "Together these used 9.0 vCPU-minutes."]}}